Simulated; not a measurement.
{"formula": "K2BaPu2O7", "space_group": "I4/mmm", "property": "refractive index and optical absorption", "method": {"name": "r²SCAN by independent particles, moved to HSE06's gap, without excitons, local fields, phonons or spin–orbit coupling", "program": "dft", "known_error": "We have no test on magnets, and in our tests on 54 other crystals with direct gaps over 1.2 eV, it missed the refractive index measured below the gap by 3% on average."}, "notes": ["Spin–orbit coupling, which is left out, splits a partly filled f shell, and may change the gap and this spectrum markedly.", "The onsets share the error of HSE06's gap. We have no test on such magnets, and in our tests on four magnetic dioxides of actinides HSE06 missed the measured gap by 0.3 eV on average.", "Coordinates of k are in the reciprocal axes of the conventional cell.", "The remaining notes are on the crystal's structure and ground state.", "A partly filled 5f shell has several states in r²SCAN, and a calculation can end in one that is up to 0.1 eV per atom above the lowest, with another gap and another ranking of the magnetic orders.", "r²SCAN puts the filled 5f levels of plutonium too high and the empty ones too low, so the real gap may be much wider than r²SCAN's, as it was by 1.5 to 2 eV in our tests of three dioxides.", "r²SCAN can choose the wrong magnetic order, or give one to a crystal that really has none."], "caution": "Some of these results are doubtful; see the notes after them.", "structure": {"cell": {"a": 4.353, "c": 21.758}, "sites": [["K", "4e", 0, 0, 0.1899], ["Ba", "2a", 0, 0, 0], ["Pu", "4e", 0, 0, 0.4011], ["O", "2b", 0, 0, 0.5], ["O", "4e", 0, 0, 0.3117], ["O", "8g", 0, 0.5, 0.0907]], "relaxed_in": "r²SCAN", "starting_structure": "a calculated one from the Alexandria database"}, "values": {"refractive_index_at_long_wavelengths": 2.04, "electronic_permittivity": 4.15, "refractive_index_at_589_nm": 2.13, "refractive_index_at_589_nm_by_polarisation": {"across c": 2.14, "along c": 2.11}, "birefringence_at_long_wavelengths": 0.096, "birefringence_at_589_nm": 0.144, "abbe_number": null, "onset_of_direct_absorption_at_1_per_μm_eV": 2.7, "onset_above_band_gap_eV": 0.3, "onset_of_direct_absorption_at_10_per_μm_eV": 3.17, "direct_absorption_at_589_nm_per_μm": 0, "efficiency_of_an_ideal_solar_cell_0.5_μm_thick_by_direct_absorption_percent": 7.1}, "ground_state": {"method": "r²SCAN", "program": "dft", "energy_above_hull_meV_per_atom": 11, "magnetic_order": "antiferromagnetic"}, "notes_on_the_results": {"notes": ["Every transition is moved up by 1.93 eV, which makes the least direct gap 2.69 eV, as in HSE06. The band gap in HSE06 is 2.40 eV, and without phonons nothing is absorbed between the two.", "The transition across r²SCAN's least direct gap, at the zone-boundary point k = (0.5, 0, 0.5), is forbidden or nearly so: its Kane energy 2|p|²/m is under 0.01 eV. No transition at that point up to 3.0 eV higher has a mean Kane energy of 1 eV.", "Some polarisation reaches 1 per μm at 2.69 eV, and at 3.67 eV all of them do, a spread of 0.98 eV. By axis, it is first reached at 2.69 eV across c and 3.64 eV along c.", "Up to 10 eV, the mean ε₂, smoothed by 0.1 eV, has 5 peaks, of which the lowest in energy and the most prominent are 2.0 at 3.9 eV, 2.1 at 4.7 eV, 3.8 at 7.6 eV and 4.5 at 8.2 eV.", "The mean index rises by 0.1085 from 656 to 486 nm, for an Abbe number of 10.4, which doesn't count, since the crystal absorbs at or near those wavelengths.", "Sunlight (AM1.5G) offers 7.5 mA/cm² above the band gap of 2.40 eV, of which a film 500 nm thick on a mirror, with no reflection at its front, absorbs 3.7 by direct transitions. With only the radiative loss of a perfect absorber with that gap, a film's efficiency would be 7.1%. That is as uncertain as the absorption near the edge.", "The shift exceeds the gap that it corrects, so the strength of the absorption near the edge is uncertain. Where that absorption is strong, the index is uncertain too, even at long wavelengths. In a magnet one shift for all transitions is crude, and those within an ion's own shell, which colour many such crystals, are missing. Its magnetic order, with its orbitals, has less symmetry than the given structure, and so adds to any difference between polarisations. Domains, or warmth, would average that part out. With Pu, spin–orbit coupling could lower the edge by anything from almost nothing to about 1.2 eV, and no value from this spectrum is corrected for that. If p, d or f levels of Pu form a band edge, spin–orbit coupling mixes them, which can brighten a weak or forbidden transition, though not one that parity forbids, and can shrink the spread between polarisations. r²SCAN misplaces the f levels of Pu, so the transitions from or to them are unreliable.", "The order of its spins splits polarisations that the given structure makes alike, so the spread of the onsets is unsure, and the birefringence may owe something to that order.", "The remaining notes are on the crystal's structure and ground state.", "The ground state's moments on plutonium are the spins alone, without the orbital moments that spin–orbit coupling brings. The real moments on plutonium, and their order, may be quite different, or they may vanish.", "A distortion to a lower symmetry shifts atoms by up to 0.02 Å, which is averaged out in the structure that is given."]}, "run_times": {"this_property": ["HSE06 single point with band energies, 2 runs (12 atoms, 35 k-points, bands at 5 k-points, spin-polarised): 7.3 to 8.2 min each on 16 vCPUs.", "PBEsol+U single point, 2 runs (12 atoms, 20 k-points, spin-polarised): 20 to 32 s each on 4 vCPUs (Intel Xeon).", "PBEsol+U search for the lowest filling of the orbitals (12 atoms, 20 k-points, spin-polarised, light settings): 66 s on 4 vCPUs (Intel Xeon).", "r²SCAN single point with independent-particle optics, 2 runs (12 atoms, 200 k-points, spin-polarised): 3.1 min (1 k-point for the optics, 46 empty bands) and 5.8 min (71 empty bands, k·p interpolation between the k-points) on 16 vCPUs.", "Together these used 6.6 vCPU-hours."]}}